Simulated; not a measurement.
{"formula": "Nb6FePd", "space_group": "I4/mmm", "property": "plasma frequency and Fermi velocity", "method": {"name": "r²SCAN", "program": "The DFT code and BoltzTraP2 26.3.1", "known_error": "In our tests on 28 metals, its plasma frequencies missed the measured ones by 13% in the median and were mostly too high, most of all in the magnets Fe and FeSn, at 1.7 and 2.6 times the measured."}, "notes": ["BoltzTraP2 interpolated the bands from 3360 irreducible k-points. The sums over the Fermi surface are at 300 K, without spin–orbit coupling. The plasma frequency is Drude's, unscreened. All electrons are taken to have one mean free path λ, which isn't calculated. Correlations that make electrons heavier are left out.", "These are the figures of the magnetic order that is given, and can change much with that order.", "The remaining notes are on the crystal's structure and ground state.", "r²SCAN puts the magnetic metals Cr, Fe and Co too low in energy beside many of their compounds, so one that has been made can seem unstable, most of all where that element is among its competing phases.", "r²SCAN can give a metal moments that are too large, or that the real one lacks, and can choose the wrong order."], "values": {"plasma_frequency_eV": 3.68, "rms_fermi_velocity_1e5_m_per_s": 2.88, "resistivity_times_mean_free_path_1e-16_ohm_m2": 12.5, "lowest_plasma_frequency_eV": 3.11, "highest_plasma_frequency_eV": 3.93, "resistivity_times_mean_free_path_along_best_axis_1e-16_ohm_m2": 11.3, "resistivity_times_mean_free_path_along_worst_axis_1e-16_ohm_m2": 16.0}, "structure": {"cell": {"a": 4.656, "c": 12.51}, "sites": [["Nb", "4e", 0, 0, 0.2466], ["Nb", "8g", 0, 0.5, 0.1233], ["Fe", "2a", 0, 0, 0], ["Pd", "2b", 0, 0, 0.5]], "relaxed_in": "r²SCAN", "starting_structure": "a calculated one from the Alexandria database"}, "ground_state": {"method": "r²SCAN", "program": "dft", "energy_above_hull_meV_per_atom": 102, "magnetic_order": "antiferromagnetic"}, "notes_on_the_results": {"notes": ["The plasma frequency is 3.93 eV in the ab plane and 3.11 along c, with a root mean square of 3.68. On their own k-mesh, these sums have 1.06 states per eV and atom at the Fermi level.", "The resistivity times λ is 11.3 × 10⁻¹⁶ Ω m² in the ab plane and 16.0 along c, with a harmonic mean of 12.5."]}, "run_times": {"this_property": ["r²SCAN single point with band energies, 23 runs (16 atoms, 324 k-points, spin-polarised): from 13 s (bands at 40 k-points) to 2.6 min (bands at 320 k-points) on 16 vCPUs, summing to 23 min.", "BoltzTraP2, band interpolation and Boltzmann transport, 5 runs (16 atoms): from 5 s (22 bands, 40 irreducible k-points) to 21 s (26 bands, 1,245 irreducible k-points) on 4 vCPUs (Intel Xeon), summing to 50 s.", "BoltzTraP2, band interpolation and Boltzmann transport (16 atoms, 26 bands, 3,360 irreducible k-points): 76 s on 32 vCPUs (AMD EPYC).", "Together these used 6.8 vCPU-hours."]}}